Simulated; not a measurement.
{"subject": "A step of wet etching: the Si–N bond of Si(NHSiH₃)F₂–NHSiH₃, attacked in water by OH⁻, with 3 further water molecules", "context": "The cluster is a free molecule that stands for one site of silicon nitride, with no lattice to hold it. The etchant is met in TMAH, KOH and ammonia baths. Clusters and etchants are crossed systematically, so this needn't be a workable etch, and one step's rate isn't a film's etch rate.", "cluster_smiles": "F[Si:1](F)(N[SiH3])[NH:2][SiH3]", "etchant_smiles": "[OH-:3]", "numbered_atoms": "1 is the centre, 2 leaves it, and 3 or an atom like it attacks. Protons on N, O, S and halogens are free to move, so the names are of the starting forms.", "total_charge": -1, "method": {"search": "A learned potential (OrbMol-v2), with a correction for the solvent that we fitted to DFT, searched at random for the complexes, intermediates and saddles, with protons passing directly or by way of the other molecules. It kept only paths on which the named etchant breaks the named bond, though a water may bind the centre too, and which leave the cluster's other bonds whole. So an attack by another of the molecules, on another bond or on a capping group may be faster. Most of that search ran on a quicker network that we taught to copy the potential, which then refined the lowest. All structures are closed shells, so no path by way of radicals, or of the solid's own electrons and holes, was searched.", "structures_and_vibrations": "B3LYP-D4 in PySCF, in a C-PCM continuum of water with SMD's radii (but at least 2 Å for metals), then converged the lowest candidates, followed each saddle downhill to both its ends by relaxations in short steps, and gave the vibrations, by differences of its forces. Its basis is def2-SVP on H to F, and def2-TZVP on heavier atoms without the main groups' f functions, with diffuse functions on N, chalcogens and halogens. Every structure, vibration and energy here is from DFT or beyond. ", "energies": "Final energies are single points by PySCF, in the def2-TZVPD basis with density fitting, in SMD's continuum of water at 25 °C, with SMD18's radii for Br and I and at least 2 Å for each metal. Elements past Kr have def2's scalar-relativistic core potentials, and there is no other relativity, no spin–orbit coupling and no counterpoise correction. The second continuum is C-PCM, with 1.2 times the van der Waals radii (1.32 Å for H, and at least 2.4 Å for metals) and no surface tensions. The values in a vacuum are on the same structures. There most ions with two or more negative charges don't bind their last electrons, which only the basis holds in. CCSD(T) is a composite estimate of its basis limit in a vacuum, with ωB97M-V's solvation energy added: Hartree–Fock in quadruple zeta, MP2's correlation extrapolated from triple and quadruple zeta (both by PySCF), and Psi4's DLPNO-CCSD(T) less its local MP2 in triple zeta, with its normal cut-offs, but for a tight one on pairs and looser ones on triples. The bases are jun-cc-pV(n+d)Z for H, B to F and Al to Cl, cc-pwCVnZ for the d block, and aug-cc-pwCVnZ less its highest diffuse shell for the heavier p block, with core potentials from Cu on. The d block's outer cores and the heavier p block's d shells are correlated, and other cores are frozen. On 14 small reactions of ours, the local approximation was 0.014 eV (0.6% of their mean size) from canonical CCSD(T) on average, and at most 0.04 eV (3%), and bound every complex a little too weakly.", "charges_and_bond_orders": "Charges, Wiberg's bond orders (both in intrinsic atomic orbitals) and frontier levels are ωB97M-V's in SMD. Atoms are numbered by their lines in that point's own structure, and angles are in degrees.", "free_energies": "A free energy adds to each method's energy the zero-point and thermal terms of a rigid rotor and harmonic oscillator, with Grimme's free-rotor entropy for soft modes, at 1 mol/L. Each state is the lowest arrangement that was found for it, with no symmetry number or entropy of conformers, so values are for one bond. Changes of conformer and of hydrogen bonds, the moves of protons away from an intermediate's centre or within the reactants' and products' complexes, and a metal's uptake of water are all taken to be fast.", "barriers_and_rates": "The barrier is the largest rise in free energy along the path, from the separate reactants, their complex, or any intermediate that is reached before that rise's top. B3LYP-D4, with estimated thermal terms, judges which minima off the path are so reached. But where such a minimum seemed deep enough to raise the barrier, and its way in lay within about 30 kJ/mol of that top, ωB97M-V at 25 °C settles it for all methods. Every method's barrier is along the path that is lowest by ωB97M-V, which needn't be its own lowest. Rates are Eyring's, with no tunnelling or recrossing. The continuum is that of pure water at 25 °C at every temperature, which is a rough stand-in for a hot or concentrated bath, and its own entropy is counted in the energy. Bringing molecules together costs a gas's entropy here, so a barrier from the separate reactants probably grows too fast with temperature, by roughly 15 kJ/mol in 100 K, and these rates give no reliable activation energy."}, "known_errors": "These calculations missed their check against measurements, in every method. On 31 measured rates of molecules in water, ωB97M-V's barriers are 13 kJ/mol (17%) off on average, which is over a hundredfold in rate. It orders 49 of 53 clearly different pairs of molecules' rates rightly, but its differences are about as far off as the measured ones are large. Against 19 etch rates of Si, Ge and their compounds, each taken as one site's barrier, it's 27 kJ/mol (30%) off, and orders only 16 of 21 clear pairs rightly, so it doesn't predict selectivities. Its 22 activation energies are 30 kJ/mol (51%) too low on average. No molecule tested an oxidation, fluoride's attack on Si, or any bond of Si or Ge but Si–O, and nothing tested HfO₂, ZrO₂, a low-k film or any III–V compound but AlN. For Si–N bonds, ωB97M-V's barriers are 38 kJ/mol (40%) too low on average against six etch rates of silicon nitride, and they wrongly make it faster than silica in dilute HF. Water's own path also runs in such a bath, so a barrier above water's doesn't mean that this etchant slows the step. In our own tests, three new searches in place of the one, with an earlier and less thorough way of following them up, moved 102 barriers by 4 kJ/mol (6%) on average, 13 of them by over 10, and by at most 26. Converging and vibrating the structures again in a triple-zeta basis on every atom moved 21 smaller cases' barriers by 1.2 kJ/mol (1.4%) on average, and by at most 4. The forces leave out the grid's response. Adding it, on a finer grid, moved 34 structures' free energies by 0.3 kJ/mol on average (0.4% of a typical barrier), and by at most 3.", "separate_reactants": {"about": "The zero of every level is the cluster alone at 1 mol/L, and the etchant together with its waters at 1 mol/L, each in the continuum.", "cluster": {"centre": "Si2", "centre's_charge": 1.96, "centre's_neighbours": [{"atoms": "Si2–N6", "group": "NH(Si), which leaves", "length_ang": 1.686, "bond_order": 0.83, "charge": -1.21, "hydrogen_bonds_accepted": 0}, {"atoms": "Si2–F1", "group": "F", "length_ang": 1.614, "bond_order": 0.62, "charge": -0.58, "hydrogen_bonds_accepted": 0, "angle_from_the_leaving_atom": 106}, {"atoms": "Si2–F3", "group": "F", "length_ang": 1.614, "bond_order": 0.62, "charge": -0.58, "hydrogen_bonds_accepted": 0, "angle_from_the_leaving_atom": 114}, {"atoms": "Si2–N4", "group": "NH(Si)", "length_ang": 1.686, "bond_order": 0.83, "charge": -1.21, "hydrogen_bonds_accepted": 0, "angle_from_the_leaving_atom": 114}], "highest_filled_eV": -10.273, "lowest_empty_eV": 0.793}, "etchant_with_its_waters": {"molecules": "OH⁻ + 3 H₂O", "highest_filled_eV": -9.85}}, "mechanism": "associative: the centre takes a new group, and the bond breaks afterwards", "lowest_path_found": [{"point": "the reactants' complex", "molecules": "Si₃H₇N₂F₂⁻ + 4 H₂O", "free_energy_at_25_C_kJ_per_mol": {"ωB97M-V": 29.4, "PBE0-D3(BJ)": 28.6, "r²SCAN-D4": 24.6, "LC-ωPBE-D3(BJ)": 37.3, "ωB97M-V in C-PCM": 27.7}, "energy_without_thermal_terms_by_ωB97M-V_kJ_per_mol": -43.9, "centre": "Si2", "centre's_charge": 1.88, "centre's_neighbours": [{"atoms": "Si2–N6", "group": "N(Si), which leaves", "length_ang": 1.635, "bond_order": 1.02, "charge": -1.39, "hydrogen_bonds_accepted": 2}, {"atoms": "Si2–F1", "group": "F", "length_ang": 1.635, "bond_order": 0.59, "charge": -0.6, "hydrogen_bonds_accepted": 0, "angle_from_the_leaving_atom": 114}, {"atoms": "Si2–F3", "group": "F", "length_ang": 1.629, "bond_order": 0.6, "charge": -0.6, "hydrogen_bonds_accepted": 0, "angle_from_the_leaving_atom": 113}, {"atoms": "Si2–N4", "group": "NH(Si)", "length_ang": 1.722, "bond_order": 0.75, "charge": -1.2, "hydrogen_bonds_accepted": 1, "angle_from_the_leaving_atom": 117}]}, {"point": "saddle 1", "what": "Between the two ends of its descents, Si2–O10 forms and H23 moves from O10 to O11.", "unstable_mode_per_cm": "53i", "that_mode_mostly_changes": ["Si2–O10"], "free_energy_at_25_C_kJ_per_mol": {"ωB97M-V": 42.4, "PBE0-D3(BJ)": 46.7, "r²SCAN-D4": 36.5, "LC-ωPBE-D3(BJ)": 52.1, "ωB97M-V in C-PCM": 35.7}, "energy_without_thermal_terms_by_ωB97M-V_kJ_per_mol": -24.3, "centre": "Si2", "centre's_charge": 1.92, "centre's_neighbours": [{"atoms": "Si2–N6", "group": "NH(Si), which leaves", "length_ang": 1.696, "bond_order": 0.81, "charge": -1.2, "hydrogen_bonds_accepted": 0}, {"atoms": "Si2–F1", "group": "F", "length_ang": 1.64, "bond_order": 0.57, "charge": -0.6, "hydrogen_bonds_accepted": 0, "angle_from_the_leaving_atom": 101}, {"atoms": "Si2–F3", "group": "F", "length_ang": 1.619, "bond_order": 0.61, "charge": -0.58, "hydrogen_bonds_accepted": 0, "angle_from_the_leaving_atom": 113}, {"atoms": "Si2–N4", "group": "NH(Si)", "length_ang": 1.693, "bond_order": 0.82, "charge": -1.22, "hydrogen_bonds_accepted": 0, "angle_from_the_leaving_atom": 123}, {"atoms": "Si2–O10", "group": "OH₂", "length_ang": 2.628, "bond_order": 0.12, "charge": -0.79, "hydrogen_bonds_accepted": 1, "angle_from_the_leaving_atom": 79}], "other_changing_bonds": [{"atoms": "O10–H23", "length_ang": 1.039, "bond_order": 0.64}, {"atoms": "O11–H23", "length_ang": 1.503, "bond_order": 0.22}], "other_imaginary_modes_counted_as_real_per_cm": ["17i"]}, {"point": "intermediate 1", "what": "an adduct", "molecules": "Si₃H₉N₂OF₂⁻ + 3 H₂O", "free_energy_at_25_C_kJ_per_mol": {"ωB97M-V": -50.0, "PBE0-D3(BJ)": -40.0, "r²SCAN-D4": -49.4, "LC-ωPBE-D3(BJ)": -42.4, "ωB97M-V in C-PCM": -52.6}, "energy_without_thermal_terms_by_ωB97M-V_kJ_per_mol": -134.7, "centre": "Si2", "centre's_charge": 1.85, "centre's_neighbours": [{"atoms": "Si2–N6", "group": "NH(Si), which leaves", "length_ang": 1.755, "bond_order": 0.7, "charge": -1.18, "hydrogen_bonds_accepted": 1}, {"atoms": "Si2–F1", "group": "F", "length_ang": 1.722, "bond_order": 0.47, "charge": -0.65, "hydrogen_bonds_accepted": 0, "angle_from_the_leaving_atom": 90}, {"atoms": "Si2–F3", "group": "F", "length_ang": 1.771, "bond_order": 0.43, "charge": -0.63, "hydrogen_bonds_accepted": 1, "angle_from_the_leaving_atom": 90}, {"atoms": "Si2–N4", "group": "NH(Si)", "length_ang": 1.734, "bond_order": 0.75, "charge": -1.19, "hydrogen_bonds_accepted": 0, "angle_from_the_leaving_atom": 122}, {"atoms": "Si2–O8", "group": "OH", "length_ang": 1.696, "bond_order": 0.66, "charge": -0.88, "hydrogen_bonds_accepted": 1, "angle_from_the_leaving_atom": 118}]}, {"point": "saddle 2", "what": "Between the two ends of its descents, H16 moves from O11 to N6.", "unstable_mode_per_cm": "887i", "that_mode_mostly_changes": ["O11–H16", "N6–H16"], "free_energy_at_25_C_kJ_per_mol": {"ωB97M-V": 5.0, "PBE0-D3(BJ)": 5.5, "r²SCAN-D4": -6.0, "LC-ωPBE-D3(BJ)": 7.0, "ωB97M-V in C-PCM": 1.6}, "energy_without_thermal_terms_by_ωB97M-V_kJ_per_mol": -67.7, "centre": "Si2", "centre's_charge": 1.87, "centre's_neighbours": [{"atoms": "Si2–N6", "group": "NH₂(Si), which leaves", "length_ang": 1.907, "bond_order": 0.51, "charge": -1.04, "hydrogen_bonds_accepted": 0}, {"atoms": "Si2–F1", "group": "F", "length_ang": 1.734, "bond_order": 0.48, "charge": -0.64, "hydrogen_bonds_accepted": 0, "angle_from_the_leaving_atom": 177}, {"atoms": "Si2–F3", "group": "F", "length_ang": 1.659, "bond_order": 0.56, "charge": -0.6, "hydrogen_bonds_accepted": 0, "angle_from_the_leaving_atom": 89}, {"atoms": "Si2–N4", "group": "NH(Si)", "length_ang": 1.721, "bond_order": 0.77, "charge": -1.19, "hydrogen_bonds_accepted": 0, "angle_from_the_leaving_atom": 93}, {"atoms": "Si2–O8", "group": "OH", "length_ang": 1.685, "bond_order": 0.69, "charge": -0.89, "hydrogen_bonds_accepted": 1, "angle_from_the_leaving_atom": 89}], "other_changing_bonds": [{"atoms": "N6–H16", "length_ang": 1.232, "bond_order": 0.49}, {"atoms": "O11–H16", "length_ang": 1.298, "bond_order": 0.36}]}, {"point": "intermediate 2", "what": "an adduct", "molecules": "Si₃H₁₀N₂OF₂ + OH⁻ + 2 H₂O", "free_energy_at_25_C_kJ_per_mol": {"ωB97M-V": 1.5, "PBE0-D3(BJ)": 4.4, "r²SCAN-D4": -6.9, "LC-ωPBE-D3(BJ)": 5.2, "ωB97M-V in C-PCM": -2.0}, "energy_without_thermal_terms_by_ωB97M-V_kJ_per_mol": -75.7, "centre": "Si2", "centre's_charge": 1.88, "centre's_neighbours": [{"atoms": "Si2–N6", "group": "NH₂(Si), which leaves", "length_ang": 2.02, "bond_order": 0.41, "charge": -0.95, "hydrogen_bonds_accepted": 0}, {"atoms": "Si2–F1", "group": "F", "length_ang": 1.658, "bond_order": 0.56, "charge": -0.6, "hydrogen_bonds_accepted": 0, "angle_from_the_leaving_atom": 84}, {"atoms": "Si2–F3", "group": "F", "length_ang": 1.706, "bond_order": 0.49, "charge": -0.63, "hydrogen_bonds_accepted": 0, "angle_from_the_leaving_atom": 173}, {"atoms": "Si2–N4", "group": "NH(Si)", "length_ang": 1.726, "bond_order": 0.76, "charge": -1.19, "hydrogen_bonds_accepted": 0, "angle_from_the_leaving_atom": 90}, {"atoms": "Si2–O10", "group": "OH", "length_ang": 1.637, "bond_order": 0.79, "charge": -0.96, "hydrogen_bonds_accepted": 0, "angle_from_the_leaving_atom": 92}]}, {"point": "saddle 3", "what": "Between the two ends of its descents, Si2–N6 breaks and H23 moves from O10 to O11.", "unstable_mode_per_cm": "722i", "that_mode_mostly_changes": ["O10–H23", "O11–H23"], "free_energy_at_25_C_kJ_per_mol": {"ωB97M-V": -0.9, "PBE0-D3(BJ)": 2.3, "r²SCAN-D4": -10.2, "LC-ωPBE-D3(BJ)": 3.6, "ωB97M-V in C-PCM": -1.8}, "energy_without_thermal_terms_by_ωB97M-V_kJ_per_mol": -68.5, "note": "By ωB97M-V, with the thermal terms, it lies under a neighbouring minimum, and so is no barrier from that side.", "centre": "Si2", "centre's_charge": 1.86, "centre's_neighbours": [{"atoms": "Si2–N6", "group": "NH₂(Si), which leaves", "length_ang": 2.104, "bond_order": 0.35, "charge": -0.95, "hydrogen_bonds_accepted": 0}, {"atoms": "Si2–F1", "group": "F", "length_ang": 1.661, "bond_order": 0.55, "charge": -0.61, "hydrogen_bonds_accepted": 0, "angle_from_the_leaving_atom": 83}, {"atoms": "Si2–F3", "group": "F", "length_ang": 1.715, "bond_order": 0.49, "charge": -0.64, "hydrogen_bonds_accepted": 0, "angle_from_the_leaving_atom": 170}, {"atoms": "Si2–N4", "group": "NH(Si)", "length_ang": 1.732, "bond_order": 0.74, "charge": -1.19, "hydrogen_bonds_accepted": 0, "angle_from_the_leaving_atom": 88}, {"atoms": "Si2–O10", "group": "O", "length_ang": 1.606, "bond_order": 0.9, "charge": -1.06, "hydrogen_bonds_accepted": 1, "angle_from_the_leaving_atom": 92}], "other_changing_bonds": [{"atoms": "O10–H23", "length_ang": 1.23, "bond_order": 0.4}, {"atoms": "O11–H23", "length_ang": 1.189, "bond_order": 0.45}]}, {"point": "the products' complex", "molecules": "Si₂H₆NO₂F₂⁻ + SiH₅N + 2 H₂O", "free_energy_at_25_C_kJ_per_mol": {"ωB97M-V": -73.0, "PBE0-D3(BJ)": -60.7, "r²SCAN-D4": -72.6, "LC-ωPBE-D3(BJ)": -63.9, "ωB97M-V in C-PCM": -74.9}, "energy_without_thermal_terms_by_ωB97M-V_kJ_per_mol": -156.2, "centre": "Si2", "centre's_charge": 1.89, "centre's_neighbours": [{"atoms": "Si2–N6", "group": "NH₂(Si), which leaves", "length_ang": 3.848, "bond_order": 0, "charge": -1.01, "hydrogen_bonds_accepted": 1}, {"atoms": "Si2–F1", "group": "F", "length_ang": 1.743, "bond_order": 0.45, "charge": -0.66, "hydrogen_bonds_accepted": 0}, {"atoms": "Si2–F3", "group": "F", "length_ang": 1.749, "bond_order": 0.45, "charge": -0.64, "hydrogen_bonds_accepted": 1}, {"atoms": "Si2–N4", "group": "NH(Si)", "length_ang": 1.738, "bond_order": 0.72, "charge": -1.19, "hydrogen_bonds_accepted": 0}, {"atoms": "Si2–O8", "group": "OH", "length_ang": 1.674, "bond_order": 0.7, "charge": -0.93, "hydrogen_bonds_accepted": 0}, {"atoms": "Si2–O10", "group": "OH", "length_ang": 1.686, "bond_order": 0.69, "charge": -0.93, "hydrogen_bonds_accepted": 0}]}], "barrier": {"at_25_C_kJ_per_mol": {"ωB97M-V": 55.0, "PBE0-D3(BJ)": 46.7, "r²SCAN-D4": 43.4, "LC-ωPBE-D3(BJ)": 52.1, "ωB97M-V in C-PCM": 54.2}, "range_over_the_methods_kJ_per_mol": 11.6, "that_range_as_percent_of_ωB97M-V's_barrier": 21, "by_ωB97M-V_it_runs": "from intermediate 1 to saddle 2", "its_parts_by_ωB97M-V_kJ_per_mol": {"energy_in_a_vacuum": 88.0, "the_continuum": -21.0, "zero_point_energy": -12.7, "thermal_enthalpy": -1.6, "minus_T_times_entropy": 2.3}, "the_same_rise_by_the_structures'_B3LYP-D4_kJ_per_mol": 49.8}, "rates": [{"celsius": 25, "barrier_by_ωB97M-V_kJ_per_mol": 55.0, "log10_of_the_rate_per_second_with_1_mol_per_L_of_etchant": {"ωB97M-V": 3.2, "PBE0-D3(BJ)": 4.6, "r²SCAN-D4": 5.2, "LC-ωPBE-D3(BJ)": 3.7, "ωB97M-V in C-PCM": 3.3}}, {"celsius": 80, "barrier_by_ωB97M-V_kJ_per_mol": 55.5, "log10_of_the_rate_per_second_with_1_mol_per_L_of_etchant": {"ωB97M-V": 4.7, "PBE0-D3(BJ)": 4.4, "r²SCAN-D4": 5.9, "LC-ωPBE-D3(BJ)": 3.6, "ωB97M-V in C-PCM": 4.8}}], "another_path": {"mechanism": "associative: the centre takes a new group, and the bond breaks afterwards", "points": ["the reactants' complex", {"point": "saddle 4", "what": "Between the two ends of its descents, Si2–O9 forms.", "unstable_mode_per_cm": "61i", "that_mode_mostly_changes": ["Si2–O9"], "free_energy_at_25_C_kJ_per_mol": {"ωB97M-V": 44.9, "PBE0-D3(BJ)": 50.0, "r²SCAN-D4": 39.4, "LC-ωPBE-D3(BJ)": 54.8, "ωB97M-V in C-PCM": 38.1}, "energy_without_thermal_terms_by_ωB97M-V_kJ_per_mol": -22.0, "centre": "Si2", "centre's_charge": 1.92, "centre's_neighbours": [{"atoms": "Si2–N6", "group": "NH(Si), which leaves", "length_ang": 1.7, "bond_order": 0.8, "charge": -1.2, "hydrogen_bonds_accepted": 0}, {"atoms": "Si2–F1", "group": "F", "length_ang": 1.64, "bond_order": 0.57, "charge": -0.6, "hydrogen_bonds_accepted": 0, "angle_from_the_leaving_atom": 99}, {"atoms": "Si2–F3", "group": "F", "length_ang": 1.616, "bond_order": 0.62, "charge": -0.58, "hydrogen_bonds_accepted": 0, "angle_from_the_leaving_atom": 114}, {"atoms": "Si2–N4", "group": "NH(Si)", "length_ang": 1.69, "bond_order": 0.82, "charge": -1.22, "hydrogen_bonds_accepted": 0, "angle_from_the_leaving_atom": 124}, {"atoms": "Si2–O9", "group": "OH₂", "length_ang": 2.656, "bond_order": 0.11, "charge": -0.81, "hydrogen_bonds_accepted": 0, "angle_from_the_leaving_atom": 77}]}, {"point": "intermediate 3", "what": "an adduct", "molecules": "Si₃H₁₀N₂OF₂ + OH⁻ + 2 H₂O", "free_energy_at_25_C_kJ_per_mol": {"ωB97M-V": 27.9, "PBE0-D3(BJ)": 30.2, "r²SCAN-D4": 16.7, "LC-ωPBE-D3(BJ)": 32.9, "ωB97M-V in C-PCM": 22.8}, "energy_without_thermal_terms_by_ωB97M-V_kJ_per_mol": -49.1, "centre": "Si2", "centre's_charge": 1.87, "centre's_neighbours": [{"atoms": "Si2–N6", "group": "NH(Si), which leaves", "length_ang": 1.724, "bond_order": 0.77, "charge": -1.19, "hydrogen_bonds_accepted": 0}, {"atoms": "Si2–F1", "group": "F", "length_ang": 1.717, "bond_order": 0.47, "charge": -0.62, "hydrogen_bonds_accepted": 0, "angle_from_the_leaving_atom": 91}, {"atoms": "Si2–F3", "group": "F", "length_ang": 1.648, "bond_order": 0.58, "charge": -0.61, "hydrogen_bonds_accepted": 0, "angle_from_the_leaving_atom": 118}, {"atoms": "Si2–N4", "group": "NH(Si)", "length_ang": 1.723, "bond_order": 0.77, "charge": -1.19, "hydrogen_bonds_accepted": 0, "angle_from_the_leaving_atom": 126}, {"atoms": "Si2–O9", "group": "OH₂", "length_ang": 1.895, "bond_order": 0.41, "charge": -0.73, "hydrogen_bonds_accepted": 0, "angle_from_the_leaving_atom": 89}]}, {"point": "saddle 5", "what": "Between the two ends of its descents, H22 moves from O9 to O10 and H23 moves from O10 to O8.", "unstable_mode_per_cm": "506i", "that_mode_mostly_changes": ["O8–H23", "O10–H23"], "free_energy_at_25_C_kJ_per_mol": {"ωB97M-V": 21.3, "PBE0-D3(BJ)": 20.6, "r²SCAN-D4": 6.4, "LC-ωPBE-D3(BJ)": 23.6, "ωB97M-V in C-PCM": 17.2}, "energy_without_thermal_terms_by_ωB97M-V_kJ_per_mol": -45.8, "note": "By ωB97M-V, with the thermal terms, it lies under a neighbouring minimum, and so is no barrier from that side.", "centre": "Si2", "centre's_charge": 1.87, "centre's_neighbours": [{"atoms": "Si2–N6", "group": "NH(Si), which leaves", "length_ang": 1.725, "bond_order": 0.76, "charge": -1.19, "hydrogen_bonds_accepted": 0}, {"atoms": "Si2–F1", "group": "F", "length_ang": 1.721, "bond_order": 0.47, "charge": -0.62, "hydrogen_bonds_accepted": 0, "angle_from_the_leaving_atom": 91}, {"atoms": "Si2–F3", "group": "F", "length_ang": 1.65, "bond_order": 0.57, "charge": -0.61, "hydrogen_bonds_accepted": 0, "angle_from_the_leaving_atom": 118}, {"atoms": "Si2–N4", "group": "NH(Si)", "length_ang": 1.727, "bond_order": 0.76, "charge": -1.19, "hydrogen_bonds_accepted": 0, "angle_from_the_leaving_atom": 126}, {"atoms": "Si2–O9", "group": "OH₂", "length_ang": 1.871, "bond_order": 0.43, "charge": -0.75, "hydrogen_bonds_accepted": 0, "angle_from_the_leaving_atom": 89}], "other_changing_bonds": [{"atoms": "O8–H23", "length_ang": 1.315, "bond_order": 0.35}, {"atoms": "O9–H22", "length_ang": 1.051, "bond_order": 0.61}, {"atoms": "O10–H22", "length_ang": 1.473, "bond_order": 0.23}, {"atoms": "O10–H23", "length_ang": 1.134, "bond_order": 0.51}], "other_imaginary_modes_counted_as_real_per_cm": ["7i"]}, "intermediate 1", "saddle 2", "intermediate 2", "saddle 3", "the products' complex"], "barrier_at_25_C_kJ_per_mol": {"ωB97M-V": 55.0, "PBE0-D3(BJ)": 50.0, "r²SCAN-D4": 43.4, "LC-ωPBE-D3(BJ)": 54.8, "ωB97M-V in C-PCM": 54.2}}, "net_reaction": {"about": "That bond's reaction with the neutral reagent, between separate molecules in the continuum with no explicit water, each at 1 mol/L but for water, which is pure. Against eight measured equilibria, ωB97M-V's net reactions are 28 kJ/mol (109%) too favourable for the four in which HF replaces a borate's OH, and 6 (47%) off on average for the rest.", "smiles": "F[Si](F)(N[SiH3])N[SiH3] + O >> N[SiH3] + O[Si](F)(F)N[SiH3]", "free_energy_at_25_C_kJ_per_mol": {"ωB97M-V": -32.8, "PBE0-D3(BJ)": -29.5, "r²SCAN-D4": -36.4, "LC-ωPBE-D3(BJ)": -27.0, "CCSD(T)": -32.8, "ωB97M-V in C-PCM": -38.8}, "energy_without_thermal_terms_by_ωB97M-V_kJ_per_mol": -14.2}, "other_saddles_or_held_points": {"about": "These are the structures' own B3LYP-D4 energies, with no thermal terms, above the reactants' complex. None is on the paths above.", "list": [{"between": ["the products' complex", "an adduct"], "is_a_saddle": true, "energy_kJ_per_mol": -32.7, "changing_bonds_ang": ["Si–N 2.27"]}, {"between": ["the products' complex", "intermediate 1"], "is_a_saddle": true, "energy_kJ_per_mol": 3.0, "changing_bonds_ang": ["Si–N 1.94", "N–H 1.20", "O–H 1.33", "O–H 1.60"]}]}, "starts_in_the_search": 8738, "series": ["SiF–NHSiH₃, with F or NHSiH₃ on the centre, in which what changes is the number of NHSiH₃ groups on the centre", "Si(NHSiH₃)F₂–NHSiH₃ with each etchant"], "structures_ang": {"the separate cluster": ["F 1.047 -1.564 2.110", "Si 0.684 -1.222 0.575", "F 1.247 -2.531 -0.185", "N -0.971 -1.162 0.260", "Si -2.126 0.134 0.426", "N 1.510 0.198 0.194", "Si 1.306 1.330 -1.116", "H -1.381 -2.060 -0.014", "H -3.137 -0.185 1.464", "H -2.832 0.370 -0.856", "H -1.376 1.348 0.819", "H 2.313 0.393 0.799", "H 1.155 2.708 -0.588", "H 0.088 0.936 -1.858", "H 2.475 1.307 -2.031"], "the reactants' complex": ["F -2.919 1.177 -0.321", "Si -1.416 0.672 0.082", "F -1.631 0.406 1.674", "N -0.372 2.041 0.038", "Si 0.503 2.668 -1.334", "N -0.919 -0.651 -0.739", "Si -1.381 -1.397 -2.182", "O 1.935 -0.664 -0.779", "O 0.953 -1.193 3.078", "O 1.990 0.917 1.620", "O -0.271 -2.607 1.096", "H 0.942 -0.668 -0.791", "H 1.954 2.786 -1.045", "H 0.306 1.757 -2.483", "H 0.002 4.023 -1.683", "H -0.590 2.754 0.741", "H -2.642 -0.864 -2.784", "H -1.597 -2.865 -2.007", "H -0.342 -1.278 -3.252", "H 2.138 -0.155 0.032", "H 1.662 -1.750 3.434", "H 0.511 -1.749 2.385", "H 1.619 0.194 2.182", "H 1.208 1.345 1.219", "H -0.536 -1.904 0.426", "H -1.106 -2.996 1.396"], "saddle 1": ["F -2.247 -1.889 0.079", "Si -1.354 -0.587 0.526", "F -2.241 -0.097 1.789", "N -1.492 0.410 -0.835", "Si -2.518 0.215 -2.216", "N 0.107 -1.322 0.976", "Si 0.602 -2.975 0.782", "O 2.567 0.631 1.983", "O 2.788 0.827 -0.793", "O -0.022 1.486 1.439", "O 0.661 2.302 -0.856", "H -0.804 1.181 -0.921", "H -3.936 0.027 -1.815", "H -2.147 -0.947 -3.067", "H -2.401 1.447 -3.033", "H 0.823 -0.709 1.366", "H 0.454 -3.434 -0.623", "H 2.030 -3.050 1.174", "H -0.182 -3.905 1.635", "H 2.757 0.647 1.015", "H 1.965 1.433 -0.864", "H 1.678 1.045 2.025", "H 0.263 1.938 0.547", "H 0.787 3.254 -0.971", "H -0.656 2.085 1.857", "H 2.519 -0.011 -1.198"], "intermediate 1": ["F 0.035 -1.224 1.665", "Si 0.654 -0.278 0.365", "F 1.257 0.664 -1.008", "N 2.200 -0.102 1.130", "Si 3.571 0.761 0.551", "N -0.645 0.881 0.589", "Si -1.617 0.997 2.018", "O 0.384 -1.595 -0.670", "O -0.476 0.751 -3.205", "O -2.602 0.099 -1.451", "O -2.126 -2.624 -0.937", "H 2.299 -0.543 2.042", "H 3.322 2.212 0.337", "H 4.128 0.224 -0.720", "H 4.635 0.641 1.585", "H -0.512 1.764 0.095", "H -2.587 -0.121 2.126", "H -0.841 1.051 3.286", "H -2.392 2.263 1.917", "H 0.647 -1.425 -1.585", "H 0.210 0.784 -2.510", "H -1.285 0.503 -2.705", "H -2.598 -0.879 -1.348", "H -1.994 0.392 -0.733", "H -2.472 -2.872 -0.066", "H -1.197 -2.325 -0.769"], "saddle 2": ["F -0.061 0.076 -3.033", "Si 0.617 0.087 -1.437", "F 1.836 -0.887 -2.002", "N -0.823 -0.630 -0.827", "Si -2.222 -1.080 -1.733", "N 1.456 0.115 0.275", "Si 2.153 -1.386 0.906", "O 0.911 1.741 -1.560", "O -1.476 -1.172 2.293", "O -0.531 3.181 0.454", "O -0.086 1.057 2.045", "H -0.902 -0.807 0.175", "H -3.192 -1.658 -0.763", "H -2.893 0.063 -2.406", "H -1.956 -2.112 -2.768", "H 0.710 0.581 1.137", "H 1.253 -2.513 0.582", "H 3.499 -1.625 0.337", "H 2.276 -1.268 2.380", "H 0.627 2.113 -2.409", "H -2.413 -0.937 2.224", "H -0.984 -0.296 2.267", "H -0.042 2.824 -0.313", "H -0.418 2.453 1.126", "H 2.202 0.819 0.228", "H 0.459 1.260 2.819"], "intermediate 2": ["F 2.150 0.681 0.988", "Si 0.554 0.273 1.173", "F 0.729 0.445 2.862", "N 0.102 -1.382 1.364", "Si -0.051 -2.233 2.861", "N 0.597 0.029 -0.831", "Si 1.967 -0.875 -1.546", "O -2.247 -0.555 -1.511", "O 0.307 2.693 -2.163", "O -0.513 1.511 1.069", "O -1.912 1.973 -1.045", "H -0.150 -1.926 0.542", "H -1.074 -1.659 3.774", "H -0.477 -3.618 2.521", "H 1.224 -2.324 3.617", "H -0.317 -0.364 -1.125", "H 1.532 -1.433 -2.848", "H 2.360 -1.971 -0.638", "H 3.078 0.077 -1.748", "H -2.609 -0.957 -0.708", "H -0.611 2.529 -1.755", "H 0.706 3.386 -1.617", "H -1.069 1.697 0.229", "H 0.604 0.978 -1.250", "H -2.229 0.445 -1.324", "H -2.650 2.579 -0.889"], "saddle 3": ["F 2.187 0.611 1.032", "Si 0.564 0.307 1.217", "F 0.754 0.412 2.918", "N 0.060 -1.343 1.360", "Si -0.110 -2.228 2.832", "N 0.652 0.024 -0.866", "Si 2.036 -0.882 -1.527", "O -2.286 -0.578 -1.511", "O 0.182 2.718 -2.336", "O -0.419 1.566 1.050", "O -1.887 1.971 -0.830", "H -0.213 -1.856 0.524", "H -1.112 -1.658 3.770", "H -0.574 -3.593 2.459", "H 1.164 -2.379 3.583", "H -0.253 -0.373 -1.163", "H 1.677 -1.431 -2.857", "H 2.375 -1.996 -0.617", "H 3.171 0.054 -1.668", "H -2.559 -1.043 -0.706", "H -0.652 2.558 -1.811", "H 0.626 3.450 -1.881", "H -1.178 1.775 0.104", "H 0.652 0.972 -1.274", "H -2.253 0.386 -1.250", "H -2.604 2.558 -0.552"], "the products' complex": ["F -1.122 2.681 -0.152", "Si -0.792 1.237 -1.071", "F -0.441 -0.179 -2.035", "N 0.859 1.309 -0.532", "Si 1.580 2.569 0.394", "N 0.120 -1.400 1.579", "Si 1.780 -1.061 1.964", "O -1.934 0.419 -0.161", "O -0.075 -2.669 -0.942", "O -1.311 1.994 -2.485", "O -2.796 -2.226 -0.737", "H -2.186 -0.480 -0.459", "H 1.519 3.908 -0.253", "H 1.010 2.716 1.758", "H 3.021 2.228 0.552", "H -0.447 -0.635 1.204", "H 2.258 -2.185 2.808", "H 1.997 0.211 2.703", "H 2.588 -1.007 0.723", "H 1.492 0.606 -0.905", "H -0.064 -1.833 -1.452", "H 0.052 -2.351 -0.010", "H -1.873 -2.554 -0.862", "H -1.604 2.902 -2.328", "H -3.215 -2.320 -1.606", "H -0.416 -1.881 2.303"], "saddle 4": ["F -0.395 -2.378 -1.523", "Si 0.319 -1.083 -0.813", "F 1.208 -0.520 -2.039", "N -0.987 -0.068 -0.469", "Si -2.628 -0.525 -0.162", "N 1.229 -1.887 0.376", "Si 1.304 -3.584 0.734", "O -0.835 2.804 -0.228", "O 1.756 0.873 0.264", "O 1.348 2.963 -1.541", "O 0.039 2.145 2.087", "H -0.846 0.960 -0.416", "H -3.455 -0.626 -1.396", "H -2.674 -1.846 0.513", "H -3.246 0.501 0.714", "H 1.815 -1.284 0.953", "H 2.216 -3.745 1.892", "H 1.826 -4.379 -0.407", "H -0.029 -4.136 1.086", "H -1.565 3.425 -0.348", "H 1.222 1.254 0.999", "H 1.739 1.581 -0.421", "H 0.424 2.972 -1.083", "H 1.188 2.626 -2.435", "H -0.394 2.461 1.210", "H -0.578 1.496 2.454"], "intermediate 3": ["F -0.287 -2.283 -1.207", "Si 0.520 -0.853 -0.707", "F 1.227 -0.704 -2.188", "N -0.977 -0.025 -0.499", "Si -2.556 -0.685 -0.719", "N 1.376 -1.721 0.513", "Si 1.145 -3.371 0.965", "O -0.854 3.015 0.392", "O 1.504 0.698 -0.238", "O 0.809 2.852 -1.514", "O 0.734 1.831 1.965", "H -0.961 0.951 -0.198", "H -2.831 -1.123 -2.113", "H -2.844 -1.842 0.169", "H -3.526 0.392 -0.386", "H 2.082 -1.215 1.044", "H 2.035 -3.630 2.129", "H 1.508 -4.339 -0.103", "H -0.250 -3.672 1.381", "H -1.111 3.911 0.652", "H 1.283 1.055 0.690", "H 1.317 1.494 -0.843", "H 0.083 3.002 -0.777", "H 0.322 2.667 -2.331", "H 0.034 2.365 1.399", "H 0.219 1.231 2.525"], "saddle 5": ["F 0.605 -2.532 -0.439", "Si 0.623 -0.999 0.344", "F 0.657 -1.739 1.818", "N -0.944 -0.632 -0.281", "Si -1.902 -1.619 -1.324", "N 2.128 -0.609 -0.403", "Si 2.967 -1.541 -1.590", "O -2.062 2.726 0.899", "O 0.693 0.619 1.282", "O 0.196 2.702 -0.038", "O -1.406 1.087 2.789", "H -1.353 0.268 -0.036", "H -3.151 -0.862 -1.610", "H -1.247 -1.918 -2.625", "H -2.292 -2.919 -0.718", "H 2.573 0.267 -0.135", "H 2.159 -1.800 -2.810", "H 3.445 -2.857 -1.088", "H 4.162 -0.754 -1.994", "H -2.683 2.304 0.288", "H -0.034 0.721 1.972", "H 0.575 1.475 0.685", "H -0.875 2.733 0.331", "H 0.157 2.518 -0.988", "H -1.254 1.609 3.590", "H -1.736 1.751 2.080"]}, "run_times": ["search by a learned potential (OrbMol-v2) plus a model of solvation (26 atoms): 1,093 s on 32 vCPUs (Intel Xeon).", "convergence of saddles, with the descents to their ends, by B3LYP-D4 in C-PCM water, in PySCF, 12 runs (26 atoms): 47 to 1,323 s each on 8 vCPUs (AMD EPYC, Intel Xeon).", "relaxation of the lowest candidates by B3LYP-D4 in C-PCM water, in PySCF, 5 runs (26 atoms): 279 to 419 s each on 8 vCPUs (AMD EPYC, Intel Xeon).", "vibrations by B3LYP-D4 in C-PCM water, in PySCF, 11 runs (15 to 26 atoms): 170 to 1,012 s each on 16 vCPUs (AMD EPYC, Intel Xeon).", "search by a learned potential (OrbMol-v2) plus a model of solvation, 3 runs (11 to 15 atoms): 67 to 298 s each on 16 vCPUs (AMD EPYC, Intel Xeon).", "relaxation of the lowest candidates by B3LYP-D4 in C-PCM water, in PySCF, 5 runs (3 to 15 atoms): 17 to 218 s each on 4 vCPUs (AMD EPYC).", "vibrations by B3LYP-D4 in C-PCM water, in PySCF, 4 runs (3 to 11 atoms): 7 to 187 s each on 4 vCPUs (AMD EPYC).", "search by a learned potential (OrbMol-v2) plus a model of solvation, 2 runs (3 to 7 atoms): 10 to 22 s each on 4 vCPUs (AMD EPYC).", "def2-TZVPD single points in PySCF, in four functionals in SMD water, and in ωB97M-V also in C-PCM and a vacuum, 15 runs (3 to 26 atoms): 18 to 1,265 s each on 4 vCPUs (AMD EPYC)."]}